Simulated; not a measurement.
{"formula": "ScCu2Ga3", "space_group": "Immm", "property": "Bader charges", "method": {"name": "r²SCAN, with Bader's analysis of the density", "program": "our DFT code", "known_error": "In our tests on over 100 crystals, our DFT code's and VASP's mean charges of an element differed by 0.01 e in the median, and by about 0.3 e at most, in perchlorates, where our DFT code's match a calculation with all the electrons."}, "notes": ["Sites are numbered by element in the order of the structure's list, and are given only where an element's atoms differ by 0.05 e or more.", "A Bader charge is not an oxidation state: in a salt it's usually smaller, and in an alloy it also counts how the atoms share the space.", "Our own script averages the atoms' charges, and gives any maximum of the density on a bond between two like atoms of a non-metal or metalloid to those atoms.", "Electrons between the atoms, as in an electride, count as an atom's unless the density has a maximum there."], "structure": {"cell": {"a": 4.045, "b": 7.377, "c": 12.544}, "sites": [["Sc", "4i", 0, 0, 0.3732], ["Cu", "4g", 0, 0.3406, 0], ["Cu", "4j", 0.5, 0, 0.1964], ["Ga", "4h", 0, 0.3356, 0.5], ["Ga", "8l", 0, 0.2047, 0.1736]], "relaxed_in": "r²SCAN", "starting_structure": "a calculated one from the Alexandria database"}, "values": {"mean_charges_e": {"Sc": 1.55, "Cu": -0.61, "Ga": -0.11}, "charges_of_unlike_sites_e": {"Cu1": -0.83, "Cu2": -0.4, "Ga1": -0.04, "Ga2": -0.14}, "mean_basin_volumes_Å3": {"Sc": 11.2, "Cu": 15.6, "Ga": 17.1}}, "ground_state": {"method": "r²SCAN", "program": "our DFT code", "energy_above_hull_meV_per_atom": 62, "magnetic_order": "none"}, "run_times": {"this_property": ["Our DFT code, r²SCAN single point with Bader charges (12 atoms, 480 k-points): 46 s on 4 vCPUs (AMD EPYC)."]}}